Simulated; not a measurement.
{"formula": "C16H20N2", "space_group": "P2_1/c", "property": "spin–orbit splittings at the band edges", "method": {"name": "r²SCAN with spin–orbit coupling", "program": "dft", "known_error": "In our tests on 11 semiconductors with no atom heavier than tellurium, r²SCAN's split-off energies were typically 5% under the measured ones (in Carrier and Wei, arXiv:cond-mat/0403409), while its gaps are usually too narrow, and its spin splittings have had only one test against measurement (Sakano et al., arXiv:1205.3005)."}, "notes": ["The bands, and so the gap, were made self-consistent with spin–orbit coupling, with no atom moved.", "The crystal has an inversion, which with time reversal keeps every level twofold, so no band's spins are split.", "Coordinates of k are in the reciprocal axes of the conventional cell.", "The remaining notes are on the crystal's structure and ground state.", "In a crystal of molecules, the gap in r²SCAN+rVV10 was typically 35 to 45% narrower than by G₀W₀ in our tests."], "structure": {"cell": {"a": 6.262, "b": 9.928, "c": 10.252, "beta": 91.95}, "sites": [["C", "4e", 0.0376, 0.1864, 0.2878], ["C", "4e", 0.0444, 0.1947, 0.1524], ["C", "4e", 0.1073, 0.6236, 0.422], ["C", "4e", 0.1146, 0.6087, 0.152], ["C", "4e", 0.2614, 0.5458, 0.3639], ["C", "4e", 0.2686, 0.5356, 0.2268], ["C", "4e", 0.4109, 0.6036, 0.7489], ["C", "4e", 0.4331, 0.0559, 0.5305], ["H", "4e", 0.1053, 0.6274, 0.5275], ["H", "4e", 0.1518, 0.2432, 0.3479], ["H", "4e", 0.1162, 0.6076, 0.0464], ["H", "4e", 0.1645, 0.2557, 0.1071], ["H", "4e", 0.2732, 0.0557, 0.4847], ["H", "4e", 0.3207, 0.5276, 0.6924], ["H", "4e", 0.3005, 0.6556, 0.8112], ["H", "4e", 0.3744, 0.0096, 0.9253], ["H", "4e", 0.4738, 0.678, 0.681], ["H", "4e", 0.5044, 0.1538, 0.509], ["N", "4e", 0.4204, 0.0432, 0.6705]], "relaxed_in": "r²SCAN+rVV10", "starting_structure": "a measured one from the Crystallography Open Database"}, "values": {"r²SCAN_gap_without_the_coupling_eV": 3.02, "r²SCAN_gap_with_the_coupling_eV": 3.02, "valence_top_at": "zone-boundary point k = (0.5, 0, 0)", "conduction_bottom_at": "zone-boundary point k = (0.5, 0, 0)", "valence_spin_splitting_meV": 0, "valence_spin_splitting_coefficient_α_eV_Å": 0, "conduction_spin_splitting_meV": 0, "conduction_spin_splitting_coefficient_α_eV_Å": 0}, "ground_state": {"method": "r²SCAN+rVV10", "program": "dft", "energy_above_hull_meV_per_atom": 145, "magnetic_order": "none"}, "notes_on_the_results": {"notes": ["Without the coupling, neither edge is a threefold level that lies clear of the other bands, so no split-off energy is given.", "The remaining notes are on the crystal's structure and ground state.", "Its volume ends 7% smaller than in the measured structure from which it began. The calculation leaves out thermal and zero-point expansion."]}, "run_times": {"this_property": ["r²SCAN single point, 2 runs (76 atoms): 9 s (16 k-points) and 11 s (60 k-points) on 16 vCPUs (AMD EPYC).", "r²SCAN single point with band energies, 2 runs (76 atoms, 16 k-points): 13 s (bands at 37 k-points) and 31 s (bands at 69 k-points) on 16 vCPUs (AMD EPYC).", "r²SCAN+SOC single point with band energies (76 atoms, 16 k-points, with a search for the band edges over many further k-points): 24 s on 16 vCPUs (AMD EPYC).", "Together these used 23 vCPU-minutes."]}}